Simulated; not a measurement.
{"formula": "CaYV2O6", "space_group": "P2_1", "property": "band gap", "method": {"name": "HSE06, without phonons or spin–orbit coupling", "program": "dft", "known_error": "In our tests on seven magnetic oxides of Ti or V, HSE06's gap was 0.9 to 2.2 eV wider than the measured one."}, "notes": ["HSE06's band edges were sought on its k-mesh, at points where the ground state's bands lie at or near their edges, and where its own levels pointed to a narrower gap. So a place that symmetry doesn't fix is usually taken from those bands, and is only rough.", "HSE06 can hold up moments and open a false gap in a compound that is really a metal, as many with one d electron or a mixed valence are.", "Coordinates of k are in the reciprocal axes of the conventional cell.", "The remaining notes are on the crystal's structure and ground state.", "The crystal's relaxation began in space group Pmc2_1 with 20 atoms in the primitive cell, and didn't keep that symmetry.", "r²SCAN+U can choose the wrong magnetic order, or give one to a crystal that really has none.", "With a U, an order of the d orbitals can distort a crystal far more than it really does."], "values": {"band_gap_eV": 1.98, "gap_type": "indirect", "valence_top_at": "zone-boundary point k = (0.5, 0.5, −0.5)", "conduction_bottom_at": "zone-boundary point k = (0.5, 0, 0)", "least_direct_gap_eV": 2.07, "sizes_of_the_largest_moments_within_atomic_spheres_μB": {"V": 1.44}}, "structure": {"cell": {"a": 5.268, "b": 5.499, "c": 7.62, "beta": 90.3}, "sites": [["Ca", "2a", 0.2421, 0, 0.4988], ["Y", "2a", 0.2657, 0.1173, 0.9973], ["V", "2a", 0.2419, 0.5545, 0.7457], ["V", "2a", 0.2454, 0.5544, 0.2541], ["O", "2a", 0.0364, 0.2457, 0.2868], ["O", "2a", 0.0574, 0.2521, 0.7099], ["O", "2a", 0.1492, 0.5213, 0.0006], ["O", "2a", 0.3328, 0.5779, 0.5007], ["O", "2a", 0.4565, 0.8503, 0.8066], ["O", "2a", 0.461, 0.862, 0.1959]], "relaxed_in": "r²SCAN+U (U = 1 eV on V)", "starting_structure": "a guess, made by putting other elements into another crystal's structure, and relaxing or resizing it with learned potentials"}, "ground_state": {"method": "r²SCAN+U", "program": "dft", "energy_above_hull_meV_per_atom": 0, "band_gap_eV": 0.78, "magnetic_order": "antiferromagnetic"}, "run_times": {"this_property": ["HSE06 single point with band energies (20 atoms, 36 k-points, bands at 9 k-points, spin-polarised): 98 s on 16 vCPUs (AMD EPYC)."]}}